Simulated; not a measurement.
{"material": "amorphous SiO₂/largely crystalline HfO₂ with an oxide layer of 50% Ga and 50% Yb", "family": "dipole layers between amorphous silica and largely crystalline hafnia", "design": {"dopant": "Ga", "codopant": "Yb", "share": 50}, "added_cations_1e14_per_cm2": {"Ga": 3.63, "Yb": 3.63}, "method": "Learned potentials made this structure. NEP89 quenched the two films, and PET-MAD relaxed them, and then, with every mass set to 25 u, melted the middle of the stack at 5000 K, held it at 3200 K for 4.5 ps, cooled it to 1400 K in 9 ps and then to 100 K, and relaxed it. r²SCAN in VASP at 420 eV (PAW, Γ point, dipole correction) then relaxed it for up to 12 steps, towards 0.12 eV/Å. Atoms tagged 0 stayed where the potentials put them, and those tagged 2 moved as one body. A threshold shift is the vacuum step of a blank, which is the same stack with a layer of HfO₂, less this stack's. The learned potential is poor for open 4f shells, so it melted Lu in place of Yb, and only the DFT relaxation tells the two apart. There Yb is trivalent, with its 4f electrons held in the core, so their levels are left out of the gap. Our DFT code has no PAW file of Eu, Gd or Yb with 4f in the core, so VASP calculated these cells. The undoped ones are our DFT code's.", "check_against_measurements": "This method missed its check: for six elements, differences between mean shifts were 0.32 V off, where 0.25 was allowed and predicting no change gives 0.44. That supports a large change's direction, and not its size. The other quantities are unchecked. No measured shift was compared for Ga. No measured shift was compared for Yb.", "limits": "There is no silicon channel, gate metal or fixed charge, and the layer was put at the interface by hand. The potentials have no explicit long-range electrostatics. PET-MAD's energies favour large dipoles more than r²SCAN's do, so it probably exaggerates differences between layers. The slab's free faces can set its gap. The melt's height is fixed by an assumed volume for each oxide, which the added thickness mostly repeats.", "note": "This is one small glass. Its step scatters from glass to glass by 0.6 to 1.2 V, depending on the layer, so only the mean of many is a prediction. A state's shares are of its weight inside VASP's PAW spheres, and another division would give other shares.", "zero_of_the_shifts": "The blank only adds HfO₂ to HfO₂, which should shift nothing, yet its vacuum step lies 0.26 ± 0.05 V from that of the stack with no layer, for an unknown cause. So the zero of these shifts is unsure by about that much, and those from the blank were mostly more negative than the measured ones.", "threshold_shift_of_all_cells_V": {"mean": 0.029, "standard_error": 0.077, "cells": 128, "mean_from_the_stack_with_no_layer": 0.294}, "r2SCAN": {"vacuum_step_hafnia_less_silica_eV": -2.02, "slab_gap_eV": 3.884, "highest_filled_state_shares": {"O": 0.93, "Si": 0.01, "Hf": 0.0, "Ga": 0.01, "Yb": 0.05}, "lowest_empty_state_shares": {"O": 0.34, "Si": 0.01, "Hf": 0.37, "Ga": 0.18, "Yb": 0.09}, "threshold_shift_V": 0.427, "largest_force_left_eV_per_angstrom": 0.171, "dopants": {"Ga": {"effective_coordination_number": 3.92, "oxygen_bond_angstrom": 1.849, "share_of_its_oxygens_on_Si": 0.27, "share_of_its_oxygens_on_Hf": 0.8}, "Yb": {"effective_coordination_number": 4.82, "oxygen_bond_angstrom": 2.168, "share_of_its_oxygens_on_Si": 0.47, "share_of_its_oxygens_on_Hf": 0.71}}, "Si_O_Si_bridges": 39, "oxygens_on_one_Si": 18, "O_O_bonds": 0}, "structure_from_the_learned_potentials": {"cell_angstrom": [10.5, 10.5, 29.0], "elements": "O O O Si O Si O Si O O O Si Si O Si O Si O O Si O O O Si Si O O O Si Si O Si O Si O Si O Si O Si O O Si O Si O O O O Si O O O O O O O O O O Si O Si O Si O O O O O Si O O O O O Hf O Hf Hf Hf Hf O O O O Hf O O Hf O O Hf O O Hf O O Hf O O O Hf O O O O Hf O Hf Hf O O O Hf O Hf O Hf O Hf O O Hf O O O O O O O O O O Hf Hf O Hf O Hf O O Hf O O Ga Yb Yb O Yb O Ga O O O O O O O Ga Ga Yb O O", "tags": "00010110010111000001011011011100011010101001101101001010110000110101000111112111221121212222221222112111212122122211121211122221211211212212211211111111111111111111", "positions_angstrom": [[5.747, 2.725, 7.776], [1.735, 3.892, 5.807], [0.318, 4.396, 7.953], [6.146, 3.208, 9.276], [6.294, 5.914, 7.636], [7.682, 8.332, 16.21], [0.138, 4.191, 10.739], [0.259, 4.372, 6.326], [9.318, 0.576, 5.545], [9.036, 2.792, 12.453], [5.131, 6.697, 5.54], [9.72, 9.979, 10.948], [0.823, 4.927, 9.426], [0.338, 4.454, 13.502], [8.843, 1.992, 6.205], [10.344, 5.91, 5.923], [7.461, 5.685, 8.738], [9.013, 8.357, 6.185], [1.593, 8.544, 7.909], [7.105, 6.404, 11.824], [6.5, 4.325, 5.585], [5.617, 8.899, 9.88], [7.807, 0.509, 13.527], [5.953, 2.95, 6.186], [1.373, 8.081, 9.452], [5.814, 5.817, 12.756], [3.918, 0.04, 8.772], [0.804, 6.557, 9.526], [0.042, 3.437, 12.211], [4.18, 8.928, 9.118], [9.634, 3.344, 5.716], [9.035, 6.769, 6.387], [1.346, 0.962, 8.578], [3.482, 3.704, 10.2], [3.545, 3.938, 11.839], [6.416, 5.857, 6.006], [0.271, 8.926, 10.27], [2.049, 9.017, 6.427], [6.191, 2.095, 10.411], [10.226, 0.905, 8.608], [7.113, 6.313, 10.198], [4.352, 7.884, 7.878], [3.193, 3.701, 6.535], [2.396, 4.64, 9.515], [0.294, 8.499, 16.012], [0.735, 9.336, 5.569], [2.915, 8.352, 10.036], [6.84, 9.707, 15.932], [9.304, 1.963, 7.774], [6.65, 9.21, 11.097], [8.743, 6.346, 7.96], [9.842, 10.011, 7.882], [7.176, 2.855, 17.66], [4.4, 3.028, 5.622], [8.404, 5.825, 12.511], [3.531, 5.275, 7.016], [4.035, 4.867, 14.527], [4.924, 4.246, 9.667], [7.236, 1.981, 5.87], [2.794, 10.474, 6.534], [9.833, 9.723, 6.282], [7.792, 6.409, 5.432], [8.529, 1.934, 13.761], [5.77, 10.212, 12.032], [3.943, 6.858, 6.642], [9.856, 0.904, 10.17], [7.516, 4.09, 9.055], [6.914, 7.975, 12.091], [2.828, 7.73, 5.829], [3.059, 2.506, 7.657], [2.815, 0.906, 7.887], [8.151, 9.619, 10.669], [7.092, 5.421, 19.018], [5.201, 8.531, 14.146], [1.054, 8.152, 17.416], [9.912, 1.704, 14.629], [0.535, 5.694, 23.138], [9.283, 8.024, 19.795], [5.639, 4.256, 18.273], [0.768, 1.76, 19.316], [2.286, 8.359, 22.033], [7.534, 5.695, 23.138], [9.318, 2.201, 19.682], [2.332, 8.23, 19.914], [7.535, 6.947, 21.554], [4.309, 6.751, 16.28], [9.284, 8.358, 22.036], [7.552, 7.159, 15.081], [7.532, 4.223, 21.75], [5.781, 3.108, 22.04], [0.533, 9.474, 21.75], [9.283, 4.547, 23.565], [7.536, 0.443, 23.144], [7.532, 1.697, 21.562], [4.942, 1.585, 13.719], [0.534, 0.442, 23.144], [5.789, 9.796, 23.565], [2.284, 4.545, 23.568], [1.02, 0.591, 13.593], [2.189, 3.041, 19.877], [7.537, 9.476, 21.747], [1.904, 4.869, 16.271], [7.472, 7.223, 19.422], [9.236, 8.617, 16.402], [5.779, 1.739, 23.516], [6.683, 0.132, 18.702], [2.282, 6.987, 23.506], [0.634, 7.446, 19.291], [5.784, 6.99, 23.508], [4.033, 5.695, 23.136], [2.596, 10.267, 16.615], [4.031, 4.222, 21.748], [9.282, 9.794, 23.568], [9.286, 1.737, 23.516], [4.043, 7.542, 19.2], [3.008, 6.879, 13.28], [5.66, 6.292, 14.979], [2.282, 1.735, 23.519], [6.014, 10.449, 14.096], [5.782, 4.549, 23.562], [2.34, 4.262, 18.239], [4.036, 5.581, 18.786], [4.065, 9.096, 17.877], [2.282, 3.105, 22.043], [0.534, 6.946, 21.553], [4.034, 6.948, 21.553], [2.287, 9.793, 23.563], [10.203, 10.124, 12.479], [9.286, 6.988, 23.51], [2.196, 1.612, 15.344], [2.734, 10.206, 12.957], [0.534, 1.695, 21.561], [1.082, 5.662, 18.92], [4.018, 3.32, 17.406], [9.282, 3.107, 22.042], [2.596, 6.465, 15.31], [4.031, 1.696, 21.561], [5.787, 8.359, 22.034], [5.767, 8.117, 19.932], [4.036, 0.442, 23.143], [4.039, 9.475, 21.75], [9.305, 4.545, 15.87], [7.375, 1.792, 19.386], [0.534, 4.222, 21.751], [7.423, 2.75, 14.639], [7.738, 3.701, 16.131], [4.067, 2.642, 15.343], [0.538, 3.264, 15.597], [6.266, 4.852, 16.254], [9.462, 5.92, 14.25], [2.771, 8.568, 15.399], [3.447, 8.704, 13.63], [0.518, 7.226, 15.007], [7.009, 7.836, 17.576], [0.752, 9.963, 15.487], [4.526, 0.56, 16.209], [1.62, 0.323, 18.266], [5.855, 3.024, 19.868], [1.114, 2.228, 12.478], [4.0, 5.384, 12.718], [5.603, 10.044, 17.396], [4.591, 1.44, 11.573], [3.233, 2.138, 10.196], [0.813, 2.947, 17.71]]}, "structure_after_r2SCAN": {"cell_angstrom": [10.5, 10.5, 29.0], "elements": "O O O Si O Si O Si O O O Si Si O Si O Si O O Si O O O Si Si O O O Si Si O Si O Si O Si O Si O Si O O Si O Si O O O O Si O O O O O O O O O O Si O Si O Si O O O O O Si O O O O O Hf O Hf Hf Hf Hf O O O O Hf O O Hf O O Hf O O Hf O O Hf O O O Hf O O O O Hf O Hf Hf O O O Hf O Hf O Hf O Hf O O Hf O O O O O O O O O O Hf Hf O Hf O Hf O O Hf O O Ga Yb Yb O Yb O Ga O O O O O O O Ga Ga Yb O O", "tags": "00010110010111000001011011011100011010101001101101001010110000110101000111112111221121212222221222112111212122122211121211122221211211212212211211111111111111111111", "positions_angstrom": [[5.747, 2.725, 7.776], [1.735, 3.892, 5.807], [0.318, 4.396, 7.953], [6.152, 3.196, 9.277], [6.294, 5.914, 7.636], [7.893, 8.631, 16.049], [0.22, 4.295, 10.68], [0.259, 4.372, 6.326], [9.318, 0.576, 5.545], [9.134, 3.044, 12.427], [5.131, 6.697, 5.54], [9.797, 10.036, 10.978], [0.881, 4.996, 9.36], [0.507, 4.678, 13.41], [8.843, 1.992, 6.205], [10.344, 5.91, 5.923], [7.461, 5.685, 8.738], [9.013, 8.357, 6.185], [1.593, 8.544, 7.909], [7.218, 6.47, 11.776], [6.5, 4.325, 5.585], [5.655, 8.965, 9.871], [7.963, 0.702, 13.327], [5.953, 2.95, 6.186], [1.405, 8.118, 9.457], [5.982, 5.87, 12.756], [3.918, 0.04, 8.772], [0.816, 6.614, 9.507], [0.154, 3.633, 12.162], [4.216, 8.934, 9.107], [9.634, 3.344, 5.716], [9.035, 6.769, 6.387], [1.346, 0.962, 8.578], [3.486, 3.858, 10.214], [3.377, 4.294, 11.794], [6.416, 5.857, 6.006], [0.333, 8.974, 10.301], [2.049, 9.017, 6.427], [6.158, 2.025, 10.351], [10.226, 0.905, 8.608], [7.134, 6.354, 10.17], [4.352, 7.884, 7.878], [3.193, 3.701, 6.535], [2.459, 4.734, 9.367], [0.508, 8.759, 15.902], [0.735, 9.336, 5.569], [2.954, 8.372, 10.035], [7.134, 10.054, 15.776], [9.304, 1.963, 7.774], [6.713, 9.273, 11.078], [8.743, 6.346, 7.96], [9.842, 10.011, 7.882], [7.353, 3.159, 17.507], [4.4, 3.028, 5.622], [8.577, 5.989, 12.417], [3.531, 5.275, 7.016], [4.159, 5.163, 14.454], [4.985, 4.275, 9.727], [7.236, 1.981, 5.87], [2.794, 10.474, 6.534], [9.833, 9.723, 6.282], [7.792, 6.409, 5.432], [8.657, 2.113, 13.68], [5.858, 10.266, 12.036], [3.943, 6.858, 6.642], [9.89, 0.945, 10.177], [7.516, 4.09, 9.055], [6.926, 8.021, 12.054], [2.828, 7.73, 5.829], [3.059, 2.506, 7.657], [2.815, 0.906, 7.887], [8.234, 9.643, 10.698], [7.29, 5.757, 18.778], [5.417, 8.796, 14.178], [1.301, 8.386, 17.276], [10.048, 1.9, 14.544], [0.755, 6.008, 22.918], [9.499, 8.316, 19.588], [5.831, 4.56, 18.092], [0.975, 2.059, 19.128], [2.506, 8.673, 21.813], [7.754, 6.009, 22.918], [9.532, 2.545, 19.496], [2.557, 8.491, 19.714], [7.756, 7.261, 21.334], [4.45, 7.016, 16.204], [9.504, 8.672, 21.816], [7.75, 7.435, 14.94], [7.753, 4.537, 21.53], [6.001, 3.422, 21.82], [0.754, 9.788, 21.53], [9.503, 4.861, 23.345], [7.756, 0.757, 22.924], [7.752, 2.011, 21.342], [5.046, 1.816, 13.503], [0.754, 0.756, 22.924], [6.009, 10.11, 23.345], [2.504, 4.859, 23.347], [1.156, 0.771, 13.519], [2.397, 3.328, 19.679], [7.757, 9.79, 21.527], [2.049, 5.144, 16.114], [7.676, 7.539, 19.219], [9.452, 8.841, 16.312], [5.999, 2.053, 23.296], [6.939, 0.442, 18.538], [2.502, 7.301, 23.285], [0.854, 7.689, 19.144], [6.004, 7.304, 23.288], [4.253, 6.009, 22.916], [2.828, 10.557, 16.478], [4.251, 4.536, 21.528], [9.502, 10.108, 23.348], [9.506, 2.051, 23.296], [4.256, 7.818, 18.98], [3.258, 7.19, 13.207], [5.813, 6.632, 14.865], [2.502, 2.049, 23.298], [6.189, 10.758, 14.018], [6.002, 4.863, 23.342], [2.553, 4.537, 18.046], [4.235, 5.843, 18.635], [4.276, 9.437, 17.725], [2.502, 3.419, 21.823], [0.754, 7.26, 21.332], [4.254, 7.262, 21.332], [2.507, 10.107, 23.343], [10.351, 10.209, 12.493], [9.507, 7.302, 23.29], [2.396, 1.865, 15.188], [2.911, 10.456, 12.792], [0.754, 2.009, 21.341], [1.304, 5.919, 18.756], [4.23, 3.613, 17.209], [9.502, 3.421, 21.822], [2.763, 6.747, 15.196], [4.251, 2.01, 21.34], [6.007, 8.673, 21.814], [5.964, 8.403, 19.73], [4.256, 0.756, 22.923], [4.259, 9.789, 21.529], [9.465, 4.769, 15.674], [7.596, 2.117, 19.2], [0.754, 4.536, 21.53], [7.498, 2.81, 14.608], [7.884, 3.96, 15.952], [4.269, 2.92, 15.144], [0.728, 3.508, 15.432], [6.449, 5.158, 16.074], [9.654, 6.198, 14.117], [2.954, 8.875, 15.286], [3.682, 8.998, 13.549], [0.718, 7.501, 14.871], [7.139, 8.178, 17.395], [0.937, 10.237, 15.398], [4.781, 0.843, 16.005], [1.828, 0.615, 18.1], [6.08, 3.352, 19.685], [1.184, 2.388, 12.429], [4.132, 5.622, 12.626], [5.85, 10.339, 17.238], [4.507, 1.341, 11.472], [3.192, 2.303, 10.244], [1.029, 3.22, 17.528]]}, "run_times": ["melt and quench of 2 cells with the learned potential PET-MAD, 64 runs (164 atoms): 2,583 to 5,877 s each on 4 vCPUs (AMD EPYC, Intel Xeon).", "r²SCAN relaxation in VASP, 128 runs (164 atoms): 961 to 6,635 s each on 16 vCPUs (AMD EPYC, Intel Xeon).", "HSE06 single point in VASP, 4 runs (164 atoms): 1,147 to 1,885 s each on 16 vCPUs (AMD EPYC, Intel Xeon)."]}